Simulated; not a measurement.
{"formula": "MgCuP", "space_group": "Pnma", "property": "dielectric response", "method": {"name": "r²SCAN perturbation theory, at 0 K", "program": "dft", "known_error": "In our tests against measurements, in r²SCAN, electronic permittivities over 5, in transition metals' compounds, were typically 16% too high (12 crystals), and static ones from 20 to 40 were 16% off (20, mostly measured at room temperature)."}, "notes": ["Our six compounds of Cu had electronic permittivities 15 to 38% too high.", "The indices and the reflectance, at normal incidence, hold well below the gap and above the vibrations, and the polarisability is by Clausius and Mossotti's relation. A single permittivity is a mean over directions, and the single index and the reflectance follow from the mean electronic permittivity. The principal indices are listed lowest first, and the birefringence is their spread.", "Tensors have x along a and y in the plane of a and b, and a Born tensor is that of the atom at its site's listed position, with a row for each direction of the field.", "The listed frequencies are harmonic, at Γ and transverse, with each degenerate set given once. Stability away from Γ wasn't calculated."], "caution": "Some of these results are doubtful; see the notes after them.", "structure": {"cell": {"a": 6.494, "b": 3.824, "c": 7.089}, "sites": [["Mg", "4c", 0.0311, 0.25, 0.1802], ["Cu", "4c", 0.1253, 0.25, 0.5615], ["P", "4c", 0.2537, 0.25, 0.8785]], "relaxed_in": "r²SCAN", "starting_structure": "a calculated one from the Materials Project"}, "values": {"static_permittivity": 21.8, "electronic_permittivity": 13.3, "ionic_permittivity": 8.44, "refractive_index": 3.65, "principal_refractive_indices": [3.619, 3.621, 3.714], "birefringence": 0.095, "reflectance_below_the_gap": 0.325, "electronic_polarisability_Å3_per_formula_unit": 8.45, "static_permittivity_tensor": [[21.9, 0, 0], [0, 23.0, 0], [0, 0, 20.4]], "electronic_permittivity_tensor": [[13.1, 0, 0], [0, 13.1, 0], [0, 0, 13.8]], "born_charges_e": [{"site": "Mg", "mean": 2.44, "tensor": [[2.5, 0, -0.04], [0, 2.57, 0], [0.37, 0, 2.24]]}, {"site": "Cu", "mean": 0.39, "tensor": [[0.37, 0, -0.08], [0, 0.41, 0], [-0.11, 0, 0.39]]}, {"site": "P", "mean": -2.83, "tensor": [[-2.87, 0, 0.25], [0, -2.98, 0], [0.01, 0, -2.63]]}], "infrared_active_frequencies_cm-1": [98, 110, 135, 152, 190, 227, 253, 263, 267, 271, 335, 338], "permittivity_that_each_adds": [0.03, 0.01, 0.22, 0.04, 0.02, 0.23, 3.25, 2.27, 1.37, 0.63, 0.22, 0.15], "other_optical_frequencies_cm-1": [73, 107, 109, 114, 115, 118, 138, 164, 175, 181, 204, 218, 219, 227, 240, 292, 301, 303, 317, 319, 335], "highest_polar_longitudinal_frequency_cm-1": 358}, "ground_state": {"method": "r²SCAN", "program": "dft", "energy_above_hull_meV_per_atom": 0, "magnetic_order": "none"}, "notes_on_the_results": {"notes": ["The k-mesh may be coarse for the vibrations. It wasn't refined further, since a small error in their forces would change the static permittivity by under 4%.", "The least direct gap is only 1.09 eV in r²SCAN, whose gaps are usually too narrow, so the electronic permittivity and the figures that follow from it may be too large. In our tests r²SCAN's ε∞ was 7% above measurement in GaAs, but 29% in Cu₂O, whose band edge has d states.", "Of the 8.44 that the ions add to the mean permittivity, 3.25 comes from the vibration at 253 cm⁻¹ (kinetic energy 56% P and 43% Mg), 2.27 from that at 263 cm⁻¹ (64% P and 32% Mg) and 1.37 from that at 267 cm⁻¹ (73% Mg and 25% P). The lowest vibration that adds 0.1 or more is at 135 cm⁻¹ (44% Mg, 43% Cu and 13% P), and adds 0.22. The polar vibrations' mean frequency, weighted by what each adds and taken over inverse squares, is 251 cm⁻¹.", "The lowest optical vibration's kinetic energy is 93% Cu, and the highest one's 58% Mg and 42% P.", "With so narrow a gap the electronic permittivity can be far off.", "The structure's symmetry forbids piezoelectricity.", "The remaining notes are on the crystal's structure and ground state.", "In r²SCAN, a gap as narrow as this crystal's is often half the real one, or less."]}, "run_times": {"this_property": ["r²SCAN DFPT Γ-point phonons, permittivity and Born charges with their ground state (12 atoms, 128 k-points, 432-point k-mesh for the density and further k-points of its own for the field's response): 1.9 min on 16 vCPUs (AMD EPYC)."]}}